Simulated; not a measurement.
{"formula": "CuAgAu", "space_group": "C2/m", "property": "plasma frequency and Fermi velocity", "method": {"name": "r²SCAN", "program": "The DFT code and BoltzTraP2 26.3.1", "known_error": "In our tests on 28 metals, its plasma frequencies missed the measured ones by 13% in the median and were mostly too high, most of all in the magnets Fe and FeSn, at 1.7 and 2.6 times the measured."}, "notes": ["BoltzTraP2 interpolated the bands from 1662 irreducible k-points. The sums over the Fermi surface are at 300 K, without spin–orbit coupling. The plasma frequency is Drude's, unscreened. All electrons are taken to have one mean free path λ, which isn't calculated. Correlations that make electrons heavier are left out."], "structure": {"cell": {"a": 9.357, "b": 2.829, "c": 7.645, "beta": 113.81}, "sites": [["Cu", "4i", 0.1827, 0, 0.0831], ["Ag", "4i", 0.1642, 0, 0.5892], ["Au", "4i", 0.4975, 0, 0.7821]], "relaxed_in": "r²SCAN", "starting_structure": "a calculated one from the Alexandria database"}, "values": {"plasma_frequency_eV": 7.44, "rms_fermi_velocity_1e5_m_per_s": 11.3, "resistivity_times_mean_free_path_1e-16_ohm_m2": 10.4, "lowest_plasma_frequency_eV": 7.05, "highest_plasma_frequency_eV": 7.95, "resistivity_times_mean_free_path_along_best_axis_1e-16_ohm_m2": 9.46, "resistivity_times_mean_free_path_along_worst_axis_1e-16_ohm_m2": 11.9}, "ground_state": {"method": "r²SCAN", "program": "dft", "energy_above_hull_meV_per_atom": 30, "magnetic_order": "none"}, "notes_on_the_results": {"notes": ["The plasma frequency is 7.95 eV normal to the bc plane, 7.29 along b and 7.05 along c, with a root mean square of 7.44. On their own k-mesh, these sums have 0.25 states per eV and atom at the Fermi level.", "The resistivity times λ is 9.46 × 10⁻¹⁶ Ω m² normal to the bc plane, 10.2 along b and 11.9 along c, with a harmonic mean of 10.4."]}, "run_times": {"this_property": ["r²SCAN single point with band energies (6 atoms, 576 k-points, bands at 216 k-points): 32 s on 4 vCPUs (AMD EPYC).", "r²SCAN single point with band energies, 5 runs (6 atoms, 576 k-points): from 11 s (bands at 614 k-points) to 14 s (bands at 831 k-points) on 16 vCPUs (AMD EPYC), summing to 62 s.", "BoltzTraP2, band interpolation and Boltzmann transport, 3 runs (6 atoms): from 14 s (5 bands, 216 irreducible k-points) to 21 s (6 bands, 1,662 irreducible k-points) on 4 vCPUs (AMD EPYC), summing to 52 s.", "Together these used 22 vCPU-minutes."]}}